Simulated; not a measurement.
{"formula": "Fr2LiCeBr6", "space_group": "Fm-3m", "property": "a calculation that gave no result", "of": {"calculation": "the phonons' Boltzmann equation", "settings": {"functional": "r2SCAN+U", "temperature": 300, "grain": 100}}, "method": {"name": "the phonons' Boltzmann equation, for the crystal as relaxed in r²SCAN+U (U = 1 eV on Ce)", "program": "dft"}, "notes": ["The remaining notes are on the crystal's structure and ground state.", "Nearly all the compounds of Fr from which the hull is built are copies of like elements' compounds, so a missing competing phase is likelier than usual.", "In our tests on UO₂, CeO₂ and CeF₃, the gap in r²SCAN+U was about 1 to 3 eV too narrow (against the measured gaps in Chen and Kaltsoyannis, J. Phys. Chem. C 126, 11426, 2022; Lukens et al., Chemical Science, 2023; and Itoh et al., Journal of Luminescence, 2009).", "r²SCAN+U can choose the wrong magnetic order, or give one to a crystal that really has none."], "caution": "The crystal's structure or ground state is in some doubt; see the notes after the results.", "structure": {"cell": {"a": 11.332}, "sites": [["Fr", "8c", 0.25, 0.25, 0.25], ["Li", "4a", 0, 0, 0], ["Ce", "4b", 0.5, 0.5, 0.5], ["Br", "24e", 0.244, 0, 0]], "relaxed_in": "r²SCAN+U (U = 1 eV on Ce)", "starting_structure": "a guess, made by putting other elements into another crystal's structure, with its cell estimated from like compounds, by learned potentials and a fit to DFT's volumes"}, "ground_state": {"method": "r²SCAN+U", "program": "dft", "energy_above_hull_meV_per_atom": 0, "magnetic_order": "ferromagnetic", "kind_of_order_is_decided_in_this_method": false}, "notes_on_the_results": {"notes": ["The conductivity isn't settled, since in 6 of the 26 pairs of displaced supercells the electrons settled with other magnetic moments than the crystal's at rest.", "The remaining notes are on the crystal's structure and ground state.", "The magnetic order is undecided, since the lowest states are too close to rank with confidence. The spins lie 8.0 Å or more apart and hardly couple, so they would be paramagnetic at all but the lowest temperatures."]}, "run_times": {"this_calculation": ["Drawing of randomly displaced supercells: 1 s on 4 vCPUs (AMD EPYC).", "r²SCAN+U single point, 56 runs (spin-polarised): from 36 s (30 atoms, 4 k-points) to 11 min (50 atoms, 2 k-points) on 16 vCPUs, summing to 2.5 h.", "Together these used 40 vCPU-hours."]}}